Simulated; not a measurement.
{"material": "A free film of tetragonal (P4₂/nmc) ZrO2 with (001) faces, 5 layers of cations thick, at its crystal's own lattice, bare", "series": ["A free film of tetragonal (P4₂/nmc) ZrO2 with (001) faces, at its crystal's own lattice, bare. What changes is the thickness.", "A free film of a compound in the phase tetragonal (P4₂/nmc) with (001) faces, 5 layers of cations thick, at its crystal's own lattice, bare. What changes is the compound.", "A free film of ZrO2 with faces that come from the fluorite cube's {100}, 5 layers of cations thick, at its crystal's own lattice, bare. What changes is the phase and its face."], "method": "Plane-wave PAW DFT in VASP 6.6.1, with static nuclei and a 600 eV cutoff, on a neutral periodic film of Zr10O20 with 14 Å of vacuum and a dipole correction. It was cut from the crystal's r²SCAN+rVV10 structure (indexed on a cell of 3.595, 3.595 and 5.204 Å at 90.0°, 90.0° and 90.0°), with a face of 5.084 × 5.084 Å at 90.0°. Energies are on a 2×2 k-mesh that is shifted off Γ. Levels are on a 2×2 one with Γ, which can miss a band's edge, and so are HSE06's energies, as differences from r²SCAN+rVV10's. One-shot HSE06 is HSE06's energy and levels on r²SCAN+rVV10's orbitals, without self-consistency. There is no vibrational energy, substrate or electrode. The learned potential PET-MAD, with an electrostatic term of ours, relaxed 153 arrangements of a face on 1 cut between the layers of cations, with the inside held, and then 10 whole films. It also relaxed 3 starts made from the forms that like films take at another thickness or strain, in a smaller cell or in a like compound. With steps from PET-MAD, r²SCAN+rVV10 relaxed 2 structures, and this is the lowest that keeps the phase. The others ended -0.04 eV from it. No larger cell was searched, and no other phase unless this film or a like one fell into it. Every atom was free, with no symmetry. The other functionals' values are single points on that structure and on its crystal's. By our own marks, a film keeps its phase if at most a twentieth of its middle layers' bonds break, as few are new, and as vectors they lie within 0.3 Å of the crystal's on average, and keep 40% of the differences between their lengths. A bond that moves by over 1.2 Å counts as broken.", "known_errors": ["r²SCAN+rVV10's bare surface energies, as means over Wulff shapes, against 17 measured on oxides, nearly all by calorimetry on powders: 28% off on average (our mark is 25%), and 7 are too large in size; the changes between them are 79% off (mark 50%), and 37 of 49 go the right way. This missed our marks. The measurements disagree too: monoclinic ZrO2 has 3.45 J/m² by its heat of solution (Radha et al., 2009), and 1.93 by that of adsorbing water (Drazin and Castro, 2015).", "r²SCAN+rVV10's shifts of the outer atoms, against 18 from diffraction on TiO2, Al2O3, MgO and ZnO: 64% off on average (our mark is 40%), and 12 are too large in size; 16 of 18 have the right sign. This missed our marks.", "The crystals' ionisation energies in HSE06, one-shot or self-consistent, against 9 from photoemission on oxides and GaN: 7% off on average (our mark is 10%), and 3 are too large in size; the changes between them are 71% off (mark 50%), and 24 of 27 go the right way. This missed our marks.", "A search with twice the effort, from another seed, found a lower form, by over 0.02 J/m², in 0 of 40 bare films that keep their phase. The largest gain was 0.00 J/m², or 0% of their mean surface energy.", "The records give the forms so found, but a film with no such start may have missed as much.", "In PBEsol, Quantum ESPRESSO's energies for each area differ from VASP's by 1.1% on average, in 82 of our bare films.", "On average over the 319 of our bare ZrO2 films that had both, one-shot HSE06 differs from self-consistent HSE06 by 0.2% in the energy for each area, +0.05 eV (+0.6%) in the ionisation energy and +0.12 eV (+2.4%) in the gap."], "doubts": ["Some of these results are doubtful; see the notes after them."], "thickness_at_the_crystal's_density_nm": 1.3, "r²SCAN+rVV10_phase": "Of the 32 bonds that its middle has as cut, it has broken 0, and it has made 0 new. As vectors they lie 0.06 Å from the crystal's, and have 123% of the differences between their lengths. The coordination there is 6.0. So it keeps its phase. It is only metastable, as another film that was found lies 0.04 eV a cell (4 meV per cation) lower in r²SCAN+rVV10, at the same lattice. Of the 32 bonds that that one's middle has as cut, it has broken 4, and it has made 0 new. As vectors they lie 0.45 Å from the crystal's, and have 153% of the differences between their lengths. The coordination there is 6.3. So it has left its phase, as it was cut. Of the compound's crystals that we calculated, each turned and strained to fit, the nearest to its middle is non-polar orthorhombic (Pbcn), with the atoms a root-mean-square 0.25 Å off, and the next is monoclinic (P2₁/c), at 0.26 Å. That is no close fit.", "energies": {"about": "The film's energy over that of its crystal, for the area of its two faces, so it's their mean.", "surface_energy_J_per_m2": {"r²SCAN+rVV10": 1.641, "r²SCAN": 1.377, "PBEsol": 1.348, "LDA": 1.659, "one-shot HSE06": 1.263, "HSE06": 1.267, "spread_as_percent_of_the_main_value": 24}, "the_compound's_usual_phase": "monoclinic (P2₁/c)", "the_film's_energy_over_that_phase's_crystal_meV_per_cation": {"r²SCAN+rVV10": 590.3, "r²SCAN": 524.1, "PBEsol": 513.4, "LDA": 590.0, "one-shot HSE06": 504.1, "HSE06": 504.2}, "its_own_crystal's_part_of_that_meV_per_cation": {"r²SCAN+rVV10": 60.9, "r²SCAN": 79.8, "PBEsol": 78.7, "LDA": 54.7, "one-shot HSE06": 96.6, "HSE06": 95.3}}, "r²SCAN+rVV10_stress": {"about": "The film's stress beyond its crystal's, as the mean of its two faces. It's positive where a face would shrink, and x is along the cell's first axis.", "surface_stress_N_per_m": {"xx": 1.94, "yy": 1.95, "xy": 0.02}}, "levels_eV": {"the_top's_vacuum_over_the_bottom's": {"r²SCAN+rVV10": 0.01, "r²SCAN": 0.01, "PBEsol": 0.01, "LDA": 0.01, "HSE06": 0.01}, "about_the_edges": "Against the vacuum beside each face. The film's own edges are its last filled and first empty levels, wherever in the film they lie. The crystal's edges are those of the bulk, placed by the mean potential at the middle layers' cations, so they leave out surface states and confinement.", "the_film's_own_edges": {"r²SCAN+rVV10": {"top": {"ionisation_energy": 7.61, "electron_affinity": 3.69}, "bottom": {"ionisation_energy": 7.59, "electron_affinity": 3.67}, "gap": 3.92}, "one-shot HSE06": {"top": {"ionisation_energy": 8.38, "electron_affinity": 3.24}, "bottom": {"ionisation_energy": 8.36, "electron_affinity": 3.23}, "gap": 5.14}, "HSE06": {"top": {"ionisation_energy": 8.33, "electron_affinity": 3.32}, "bottom": {"ionisation_energy": 8.32, "electron_affinity": 3.31}, "gap": 5.02}}, "the_crystal's_edges": {"r²SCAN+rVV10": {"top": {"ionisation_energy": 8.08, "electron_affinity": 3.5}, "bottom": {"ionisation_energy": 8.07, "electron_affinity": 3.49}, "gap": 4.58}, "one-shot HSE06": {"top": {"ionisation_energy": 8.81, "electron_affinity": 3.0}, "bottom": {"ionisation_energy": 8.8, "electron_affinity": 2.99}, "gap": 5.8}, "HSE06": {"top": {"ionisation_energy": 8.83, "electron_affinity": 3.12}, "bottom": {"ionisation_energy": 8.82, "electron_affinity": 3.1}, "gap": 5.71}}, "a_triplet's_energy_over_this_state_in_r²SCAN+rVV10": "about 4.7. "}, "r²SCAN+rVV10_structure": {"about": "Coordinations are Hoppe's effective ones, with their weighted bond lengths. An anion's charge is Bader's, with its hydrogens'. A face's anions are those down to 1.2 Å under its outer layer of cations.", "space_group_within_0.05_A": "Pm", "its_cut_leaves_two_like_faces": true, "the_crystal": {"coordination": 6.7, "bond_A": 2.156, "bader_charge_e": 2.69, "anions": ["8 O on 4 cations at 2.23 Å, -1.34 e"]}, "layers_of_cations_from_the_top": {"coordination": [4.6, 5.7, 6.0, 5.7, 4.6], "bond_A": [2.053, 2.113, 2.128, 2.113, 2.053], "bader_charge_e": [2.6, 2.67, 2.68, 2.67, 2.6]}, "spacings_between_them_A": [2.65, 2.633, 2.633, 2.649], "their_changes_from_the_crystal's_percent": [1.8, 1.2, 1.2, 1.8], "each_face's_anions_and_any_foreign_ones_inside": {"top": ["2 O on 2 cations at 2.03 Å, -1.26 e", "2 O on 4 cations at 2.26 Å, -1.34 e"], "bottom": ["2 O on 2 cations at 2.03 Å, -1.27 e", "2 O on 4 cations at 2.26 Å, -1.34 e"]}, "cell_A": [[5.084, 0.0, 0.0], [0.0, 5.084, 0.0], [0.0, 0.0, 26.4]], "fractional_positions": {"O": "0.7411 0.2559 0.7357; 0.2411 0.7559 0.7357; 0.7403 0.7553 0.6648; 0.2403 0.2553 0.6648; 0.7397 0.2547 0.6364; 0.2397 0.7547 0.6364; 0.7392 0.7544 0.5622; 0.2392 0.2544 0.5622; 0.2391 0.7542 0.5377; 0.7391 0.2542 0.5377; 0.2387 0.2530 0.4623; 0.7387 0.7530 0.4623; 0.2384 0.7525 0.4378; 0.7384 0.2525 0.4378; 0.2378 0.2519 0.3635; 0.7378 0.7519 0.3635; 0.2377 0.7519 0.3353; 0.7377 0.2519 0.3353; 0.2377 0.2519 0.2643; 0.7377 0.7519 0.2643", "Zr": "0.9912 0.5062 0.7001; 0.4912 0.0062 0.7001; 0.9892 0.0043 0.5997; 0.4892 0.5042 0.5997; 0.9896 0.5038 0.5000; 0.4896 0.0038 0.5000; 0.9877 0.0018 0.4002; 0.4877 0.5018 0.4002; 0.9877 0.5019 0.2999; 0.4877 0.0019 0.2999"}}, "notes_on_the_results": {"doubts": ["No barrier towards the lower film was calculated, so this one may only rest on a shoulder on the way there."]}, "run_times": ["a crystal's r²SCAN+rVV10 relaxation in VASP, with steps from PET-MAD, 10 runs (12 to 24 atoms): 274 to 1,537 s each on 16 vCPUs (AMD EPYC, Intel Xeon).", "a search of the faces with the learned potential PET-MAD, 2 runs (30 atoms): 122 to 382 s each on 16 vCPUs (Intel Xeon).", "a film's r²SCAN+rVV10 relaxation in VASP, with steps from PET-MAD, 2 runs (30 atoms): 479 to 517 s each on 16 vCPUs (AMD EPYC).", "relaxations with the learned potential PET-MAD (30 atoms): 35 s on 8 vCPUs (AMD EPYC).", "a film's single points in VASP, in r²SCAN+rVV10, r²SCAN, PBEsol and the LDA, with Bader's charges by critic2 (30 atoms): 338 s on 16 vCPUs (Intel Xeon).", "a film's r²SCAN+rVV10 single point in VASP, as a triplet (30 atoms): 922 s on 16 vCPUs (AMD EPYC).", "a film's one-shot HSE06 single point in VASP, after one in r²SCAN+rVV10 (30 atoms): 179 s on 16 vCPUs (Intel Xeon).", "a film's HSE06 single point in VASP, after one in r²SCAN+rVV10 (30 atoms): 1,726 s on 16 vCPUs (Intel Xeon).", "a crystal's single points in VASP, in r²SCAN+rVV10, r²SCAN, PBEsol and the LDA, with Bader's charges by critic2 (12 atoms): 151 s on 8 vCPUs (AMD EPYC).", "a crystal's one-shot HSE06 single point in VASP, after one in r²SCAN+rVV10, 3 runs (12 atoms): 97 to 197 s each on 8 vCPUs (AMD EPYC).", "a crystal's HSE06 single point in VASP, after one in r²SCAN+rVV10 (12 atoms): 714 s on 16 vCPUs (AMD EPYC).", "a crystal's single points in VASP, in r²SCAN+rVV10, r²SCAN, PBEsol and the LDA, with Bader's charges by critic2, 2 runs (12 atoms): 155 to 179 s each on 16 vCPUs (AMD EPYC).", "a crystal's HSE06 single point in VASP, after one in r²SCAN+rVV10, 2 runs (12 atoms): 952 to 1,148 s each on 32 vCPUs (AMD EPYC).", "a crystal's r²SCAN+rVV10 relaxation in VASP, with steps from PET-MAD, 2 runs (12 atoms): 330 to 446 s each on 8 vCPUs (Intel Xeon)."]}